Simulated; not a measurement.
{"formula": "Zr3NiRu2Ga3", "space_group": "P-62m", "property": "relaxed structure and formation energy", "method": {"name": "r²SCAN", "program": "dft", "known_error": "On alloys and other crystals with few anions or none in our tests, it missed measured formation enthalpies by 0.05 eV per atom and volumes by 1.5% on average. Its competing phases and elements may have used any of our builds. Put on one zero, their energies agreed within 0.13 meV per atom in nine of ten, but about one magnetic run in fifty ended in another state."}, "notes": ["A learned potential took the relaxation's first steps, and DFT finished it. No distortion of lower symmetry was looked for, except any that an order of spins or orbitals brings, so the crystal may be unstable against one.", "The hull is built from a list of measured and predicted phases of these elements, in the same method. Most of those were relaxed by a learned potential and then loosely by DFT, which in a few left the potential's cell as it was.", "In our tests the cohesive energies of 22 transition metals missed by 0.4 eV per atom on average, and a compound carries its elements' errors in proportion.", "The states at the Fermi level are averaged over about 0.1 eV.", "Our list of phases has no other structure of this formula, so none was compared."], "structure": {"cell": {"a": 7.136, "c": 3.352}, "sites": [["Zr", "3f", 0.3992, 0, 0], ["Ni", "1a", 0, 0, 0], ["Ru", "2d", "1/3", "2/3", 0.5], ["Ga", "3g", 0.7448, 0, 0.5]], "relaxed_in": "r²SCAN", "before_relaxation": {"source": "a calculated one from the Open Quantum Materials Database", "space_group": "P-62m", "cell": {"a": 7.199, "c": 3.348}, "sites": [["Zr", "3f", 0.3946, 0, 0], ["Ni", "1a", 0, 0, 0], ["Ru", "2d", "1/3", "2/3", 0.5], ["Ga", "3g", 0.7404, 0, 0.5]]}}, "values": {"formation_energy_eV_per_atom": -0.668, "energy_above_hull_meV_per_atom": 35, "cohesive_energy_eV_per_atom": 5.43, "band_gap_eV": 0.0, "states_at_fermi_level_per_eV_per_atom": 0.63, "unenhanced_sommerfeld_coefficient_mJ_per_K2_per_mol_of_atoms": 1.49, "density_g_per_cm3": 8.36, "volume_Å3_per_atom": 16.42, "magnetic_order": "none", "dimensions_of_bonding": 3, "is_polar": false, "nearest_neighbours_Å": {"Ni–Ga": 2.47, "Ru–Ga": 2.7, "Zr–Ru": 2.75}, "neighbours": {"Zr": "4 Ru at 2.75 Å, 1 Ni at 2.85 Å, 6 Ga (2 at 2.98 and 4 at 3.01 Å) and 2 Zr at 3.35 Å", "Ni": "6 Ga at 2.47 Å and 3 Zr at 2.85 Å", "Ru": "3 Ga at 2.70 Å and 6 Zr at 2.75 Å", "Ga": "2 Ni at 2.47 Å, 2 Ru at 2.70 Å and 6 Zr (2 at 2.98 and 4 at 3.01 Å)"}, "shortest_distances_of_other_pairs_Å": {"Ga–Ga": 3.15, "Ni–Ni": 3.35, "Ru–Ru": 3.35}, "lowest_mixture_of_other_formulas": [{"formula": "ZrRuGa", "space_group": "P-62m", "share_of_atoms": 0.667, "formation_energy_eV_per_atom": -0.709, "structure_is_by_analogy": true}, {"formula": "ZrNiGa", "space_group": "P-62m", "share_of_atoms": 0.333, "formation_energy_eV_per_atom": -0.691, "structure_is_from": "the Materials Project"}], "energy_above_that_mixture_meV_per_atom": 35}, "notes_on_the_results": {"notes": ["The formation energy is relative to ω-Zr (lower in r²SCAN than its usual form), ferromagnetic fcc Ni, hcp Ru and α-Ga.", "No lower state came from starting with parallel spins."]}, "run_times": {"relaxation_and_ground_state": ["The learned potential PET-OMat, first guess at the structure, which DFT may not use (9 atoms): 11 s on 4 vCPUs (AMD EPYC).", "r²SCAN single point, 5 runs (9 atoms): from 10 s (275 k-points, light settings) to 23 s (735 k-points) on 4 vCPUs, summing to 87 s.", "r²SCAN relaxation (9 atoms, 297 k-points, 5 steps): 26 s on 4 vCPUs (AMD EPYC).", "r²SCAN relaxation (9 atoms, 735 k-points, 4 steps): 13 s on 16 vCPUs (AMD EPYC).", "r²SCAN single point with band energies (9 atoms, 432 k-points, bands at 144 k-points): 9 s on 16 vCPUs (AMD EPYC).", "Together these used 14 vCPU-minutes."]}}